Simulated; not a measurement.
{"formula": "Bi4MgS7", "space_group": "Cm", "property": "spin–orbit splittings at the band edges", "method": {"name": "r²SCAN with spin–orbit coupling", "program": "dft", "known_error": "In our tests on 11 semiconductors with no atom heavier than tellurium, r²SCAN's split-off energies were typically 5% under the measured ones (in Carrier and Wei, arXiv:cond-mat/0403409), while its gaps are usually too narrow, and its spin splittings have had only one test against measurement (Sakano et al., arXiv:1205.3005)."}, "notes": ["The bands, and so the gap, were made self-consistent with spin–orbit coupling, with no atom moved.", "Coordinates of k are in the reciprocal axes of the conventional cell.", "The remaining notes are on the crystal's structure and ground state.", "Without spin–orbit coupling, the gap in r²SCAN+rVV10 of a compound of Pb, Bi or Po can be far wider than the real one, as it is in PbTe and Bi₂Te₃.", "With spin–orbit coupling a gap in r²SCAN+rVV10 is usually too narrow, so it needn't be nearer the real one than the gap without."], "structure": {"cell": {"a": 12.886, "b": 3.947, "c": 12.023, "beta": 105.45}, "sites": [["Bi", "2a", 0, 0, 0], ["Bi", "2a", 0.1488, 0, 0.4322], ["Bi", "2a", 0.3107, 0, 0.1561], ["Bi", "2a", 0.6603, 0, 0.7467], ["Mg", "2a", 0.8982, 0, 0.5737], ["S", "2a", 0.0268, 0, 0.7719], ["S", "2a", 0.2847, 0, 0.6383], ["S", "2a", 0.3425, 0, 0.9466], ["S", "2a", 0.528, 0, 0.5348], ["S", "2a", 0.6608, 0, 0.0412], ["S", "2a", 0.7701, 0, 0.3745], ["S", "2a", 0.9664, 0, 0.2128]], "relaxed_in": "r²SCAN+rVV10", "starting_structure": "a calculated one from the Alexandria database"}, "values": {"r²SCAN_gap_without_the_coupling_eV": 1.51, "r²SCAN_gap_with_the_coupling_eV": 0.69, "valence_top_at": "zone-boundary point k = (1, 0, −0.5)", "conduction_bottom_at": "near k = (0.98, 0, −0.38)", "valence_spin_splitting_meV": 0, "valence_spin_splitting_coefficient_α_eV_Å": 0.1, "conduction_spin_splitting_meV": 82, "conduction_spin_splitting_coefficient_α_eV_Å": 0.82}, "ground_state": {"method": "r²SCAN+rVV10", "program": "dft", "energy_above_hull_meV_per_atom": 18, "magnetic_order": "none"}, "notes_on_the_results": {"notes": ["Without the coupling, neither edge is a threefold level that lies clear of the other bands, so no split-off energy is given.", "Spins at the valence edge: the band's two branches lie within 1 meV of each other. Near the zone-boundary point k = (1, 0, −0.5) they part by 2αk, with a linear coefficient α of 0.10 eV Å along [0 1 0], 0.06 roughly along [1 0 0], and next to nothing at right angles to both. The spins mix Rashba's pattern with Dresselhaus's. Their component along any one axis makes up at most 77% of their squared length, with each direction of k weighted by its splitting squared. Rashba's pattern makes up 59% of the spins' squared length, with the same weights.", "Spins at the conduction edge: the band's two branches lie 82 meV apart. The edge lies 0.066 Å⁻¹ from the zone-boundary point k = (1, 0, −0.5), where time reversal makes them meet, and 23 meV lower than the band there. Near that point they part by 2αk, with a linear coefficient α of 0.82 eV Å across [3 0 2] and next to nothing along it. The spins keep mostly to one axis, along [0 1 0]. Their component along it makes up 94% of their squared length, with each direction of k weighted by its splitting squared. But the spin–orbit field that splits the branches keeps less to one axis than the spins do, since they follow it more fully along some axes than along others. The field's share, which is the largest α² over the sum of α² along α's three principal axes, is 50%, and counts as the overall share. Rashba's pattern makes up 73% of the spins' squared length, with the same weights."]}, "run_times": {"this_property": ["r²SCAN single point, 2 runs (12 atoms): 10 s (36 k-points) and 17 s (120 k-points) on 4 vCPUs (AMD EPYC).", "r²SCAN single point with band energies (12 atoms, 36 k-points, bands at 98 k-points): 15 s on 16 vCPUs (AMD EPYC).", "r²SCAN single point with band energies (12 atoms, 36 k-points, bands at 20 k-points): 16 s on 4 vCPUs (AMD EPYC).", "r²SCAN+SOC single point with band energies (12 atoms, 36 k-points, with a search for the band edges over many further k-points): 60 s on 16 vCPUs (AMD EPYC).", "Together these used 23 vCPU-minutes."]}}